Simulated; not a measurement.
{"formula": "InSn2Bi", "space_group": "I-42d", "property": "band gap", "method": {"name": "HSE06, without phonons or spin–orbit coupling, but for the values that name the coupling", "program": "dft", "known_error": "In our tests HSE06 closed several narrow gaps, of up to 0.3 eV, and an optical one of 0.75 eV. A zero can also be false where the real crystal has a lower symmetry."}, "structure": {"cell": {"a": 6.64, "c": 13.374}, "sites": [["In", "4a", 0, 0, 0], ["Sn", "8d", 0.2331, 0.25, 0.125], ["Bi", "4b", 0, 0, 0.5]], "relaxed_in": "r²SCAN+rVV10", "starting_structure": "a calculated one from the Alexandria database"}, "values": {"band_gap_eV": 0.0, "band_gap_with_spin_orbit_eV": 0.0}, "ground_state": {"method": "r²SCAN+rVV10", "program": "dft", "energy_above_hull_meV_per_atom": 101, "band_gap_eV": 0.0, "band_gap_with_spin_orbit_eV": 0.0, "magnetic_order": "none"}, "notes_on_the_results": {"notes": ["The valence and conduction bands overlap, by at least 0.13 eV.", "When HSE06 is made self-consistent with spin–orbit coupling, any gap is still under 0.05 eV.", "The remaining notes are on the crystal's structure and ground state.", "Spin–orbit coupling takes the ground state's density of states at the Fermi level from 0.11 to 0.13 per eV per atom."]}, "run_times": {"this_property": ["HSE06 single point with band energies (8 atoms, 75 k-points, bands at 3 k-points): 72 s on 16 vCPUs (Intel Xeon).", "HSE06+SOC single point with band energies (8 atoms, 75 k-points, bands at 2 k-points): 5.7 min on 32 vCPUs (Intel Xeon).", "Together these used 3.3 vCPU-hours."]}}